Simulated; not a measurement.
{"formula": "BaNd2CuO5", "space_group": "P4/mbm", "property": "the electronic and static permittivities, Born charges and optical vibrations at Γ", "method": {"name": "the dielectric response, starting from the crystal as relaxed in RPBE", "program": "our DFT code", "run_in": "RPBE", "as_run": ["Our DFT code calculated the response to a field and the vibrations at Γ by perturbation theory in RPBE, for the relaxed crystal, in its magnetic order."], "by_quantity": ["birefringence: RPBE, of the electrons alone, at long wavelengths; in size", "refractive index: RPBE, of the electrons alone, at long wavelengths"], "in_general": "Perturbation theory gives the electronic permittivity and, except in most magnets, the Born charges. Where it can't take the ground state's functional, another stands in. Harmonic vibrations give the ions' part. Against measurements, r²SCAN's electronic permittivity was typically 5% off (HSE06's 2%), at worst 31% high or 66% low, and the top frequency 3%. Across 120 crystals, r²SCAN's static permittivity was typically 4% off below 20, and 21% above. Our DFT code gives the electrons' response and force constants. A repeat uses VASP. Our own scripts take slopes where runs give only forces or Berry phases, impose symmetry and sum rules, find the modes, and apply Gonze and Lee's formulas.", "caveats": ["In our tests r²SCAN's ε∞ was 7% above measurement in GaAs, but 29% in Cu₂O, whose band edge has d states.", "Our PAW files hold the 4f electrons of Nd in the core, as those of a trivalent ion, so its 4f moments and levels are left out unless a method treats that shell by name."]}, "notes": ["Our DFT code calculated the response to a field and the vibrations at Γ by perturbation theory in RPBE, for the relaxed crystal, in its magnetic order."], "caution": "Some of these results are doubtful; see the notes after them.", "structure": {"cell": {"a": 6.831, "c": 5.937}, "sites": [["Ba", "2a", 0, 0, 0], ["Nd", "4h", 0.174, 0.674, 0.5], ["Cu", "2d", 0, 0.5, 0], ["O", "2b", 0, 0, 0.5], ["O", "8k", 0.3611, 0.8611, 0.2433]], "relaxed_in": "RPBE", "starting_structure": "a measured one from the Crystallography Open Database"}, "values": {"electronic_permittivity": 5.56, "static_permittivity": 31.7, "refractive_index": 2.357, "birefringence": 0.143, "lowest_optical_vibration_at_Γ_in_cm⁻¹": 55, "highest_vibration_at_Γ_without_the_longitudinal_shift_in_cm⁻¹": 594, "highest_vibration_at_Γ_with_the_longitudinal_shift_in_cm⁻¹": 594}, "notes_on_the_results": {"notes": ["Electronic permittivity ε∞, with the ions held: 5.33 in the plane of a and b and 6.01 along c, with a mean of 5.56. Well below the gap and above the vibrations, the mean gives a refractive index of 2.357, and the birefringence is 0.143, with the higher index for a field along c. In RPBE, whose gaps are usually too narrow, the least direct gap is only 1.00 eV, so the index and the figures that follow from it may be too large. In our tests r²SCAN's ε∞ was 7% above measurement in GaAs, but 29% in Cu₂O, whose band edge has d states.", "Born charges in e, as means over directions: Ba +2.83, Nd +4.14 (principal values +3.82, +3.82 and +4.79), Cu +1.41 (principal values +0.07, +1.67 and +2.50), O1 −2.72 (principal values −3.03, −3.03 and −2.09), O2 −2.45 (principal values −3.18, −2.09 and −2.08).", "Static permittivity, with the ions free and the cell held: 31.6 in the plane of a and b and 31.7 along c, with a mean of 31.7. Of the 26.1 that the ions add to the mean, 7.97 comes from the vibration at 126 cm⁻¹ (kinetic energy 52% Cu, 28% O and 18% Nd), 5.47 from that at 79 cm⁻¹ (70% Ba and 15% O) and 2.70 from that at 180 cm⁻¹ (39% Cu, 28% Nd and 28% O). The polar vibrations' mean frequency, weighted by what each adds and taken over inverse squares, is 116 cm⁻¹.", "Optical vibrations at Γ, without the longitudinal shift, run from 55 to 594 cm⁻¹, and number 51. The lowest one's kinetic energy is 89% O and 11% Ba, and the highest one's 99% O. With the field that a long polar wave brings, the polar vibrations reach 577 cm⁻¹ at most, so the highest frequency is still the 594 of one that isn't polar."], "on_the_method": {"caveats": ["In RPBE, whose gaps are usually too narrow, the least direct gap is only 1.00 eV, so the index and the figures that follow from it may be too large."]}}, "run_times": {"this_calculation": ["Our DFT code, RPBE DFPT Γ-point phonons, permittivity and Born charges with their ground state (36 atoms, 75 k-points, 144-point k-mesh for the field's response in a reduced basis, spin-polarised): 24 min on 32 vCPUs (AMD EPYC)."]}}